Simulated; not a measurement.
{"subject": "a clean grain boundary", "material": "Ru (hcp)", "boundary": "(1 1 -2 10)[1-100] symmetric tilt boundary", "method": "Plane-wave PAW DFT in our DFT code, at 0 K, without vibrations or spin–orbit coupling. The cell is a periodic bicrystal of 120 atoms, with two equivalent boundaries about 12 Å apart. r²SCAN relaxed its atoms (to 0.01 eV/Å, from a shaken start in place of the program's test for saddles) and its third vector, with the other two held at r²SCAN's bulk lattice. The boundary's energy is the bicrystal's excess over the perfect crystal, on the same k-points in the plane. The work of separation is the energy to part one boundary into two faces in the same repeat, so it has no plastic work and no larger reconstruction. The faces are as the cut leaves them, and may keep part of the boundary. r²SCAN relaxed the faces on a coarser mesh, and their energy is on the bicrystal's. The values in PBEsol and RPBE are single points on r²SCAN's structures, scaled evenly to each method's own bulk volume. The bicrystal's mesh has 54 k-points, a Gaussian smearing of 0.15 eV is extrapolated to none, and the smooth cutoff's middle is 450 eV in r²SCAN, 450 eV in PBEsol and 450 eV in RPBE. The search for lower electronic states was on for these energies.", "search": "Potentials only proposed the structures. 913 trials, many with annealing, varied the grains' slide and the boundary's number of atoms, in repeats of up to 2 coincidence cells. Most ran on the learned potential NEP89, and the learned potential PET-MAD ranked the best. The first two searches, which were independent, ended on the same energy. r²SCAN relaxed 4 candidates, and this is the lowest that ended soundly, or the simplest within 0.003 J/m² plus 0.7% of it. The cut is the weakest that the potential found among 113 flat and wavy ones, with the two weakest compared in r²SCAN.", "lab_check": "This sort missed its lab check, of clean boundaries in metals. The median of three of our higher-energy boundaries stood for a polycrystal. The energies were measured hot, and ours are at 0 K. Works of separation are unchecked.", "our_tests": "These are of samples from all our crystals. Of 62 boundaries searched again, about three times as long and from other seeds, 4 fell by 3 to 5% in energy and no other by over 1%. In 30, grains 1.7 times as thick changed the energy by 1.3% on average (at most 6.5%), and the excess volume by 0.03 Å (10% of its mean). Relaxing 13 again, with no symmetry and the program's own tolerances and test for saddles, left 12 within 0.5%, while one grain of the other transformed. On six, VASP's r²SCAN was within 3% of our DFT code's in the work of separation, and in the energy within 4%, or 0.003 J/m² for a twin of 0.02.", "geometry": {"relation": "The upper grain is the lower one turned by 180° about the boundary's normal.", "disorientation_deg": 35, "lower_grain's_directions": {"x": "[1-100]", "y": "[5 5 -10 -3]"}, "r²SCAN_lattice_constants_A": [2.704, 2.704, 4.262], "in_series": ["symmetric tilt about [1-100], at 35° (the tilt angle, which is 0° on (0001))"]}, "boundary_energy_J_m2": {"r²SCAN": 2.093, "PBEsol": 2.247, "RPBE": 1.916}, "work_of_separation_J_m2": {"r²SCAN": 4.46, "PBEsol": 4.77, "RPBE": 3.67}, "agreement": "The methods agree on the sign of the boundary's energy, and span 16% of r²SCAN's value. The methods agree on the sign of the work of separation, and span 25% of r²SCAN's value.", "r²SCAN_form": {"about": "A bond joins atoms within 3.24 Å. An atom is disturbed if its nearest shells, of twelve or more atoms, lie, as a root mean square, over a tenth of the shortest bond from their places in either grain. A hole's radius is the distance from its middle to the nearest nucleus. Counts are for one boundary.", "excess_volume_A3_per_A2": 0.26, "repeat_in_coincidence_cells": 1, "repeat's_area_A2": 66.4, "the_boundary's_plane_is": "no mirror or glide plane", "disturbed_atoms_per_nm2": 36.1, "net_bonds_missing_per_nm2": 15.1, "bonds_cut_in_separation_per_nm2": 42.2, "shortest_distances_A": {"bicrystal": {"Ru–Ru": 2.43}, "bulk": {"Ru–Ru": 2.64}}, "roomiest_hole's_radius_A": {"bicrystal": 2.21, "bulk": 1.89}}, "r²SCAN_sites": {"about": "The 12 most disturbed of the boundary's unlike sites, and then the bulk's.", "columns": ["element", "height_over_the_boundary_A", "in_each_repeat", "bonds", "shortest_bond_A", "mean_bond_A", "voronoi_volume_A3", "bader_charge_e"], "rows": [["Ru", 0.05, 2, 10, 2.44, 2.64, 14.0, -0.04], ["Ru", 0.96, 2, 10, 2.43, 2.62, 13.3, -0.03], ["Ru", 0.22, 2, 12, 2.43, 2.8, 14.9, 0.04], ["Ru", 1.1, 2, 11, 2.55, 2.69, 14.6, -0.03], ["Ru", 1.9, 2, 11, 2.62, 2.67, 14.3, -0.02], ["Ru", 2.36, 2, 12, 2.58, 2.71, 14.0, -0.02], ["Ru", 1.5, 2, 11, 2.51, 2.69, 14.6, 0.01], ["Ru", 1.52, 2, 11, 2.6, 2.7, 14.8, -0.01], ["Ru", 0.88, 2, 11, 2.49, 2.68, 13.9, -0.01], ["Ru", 1.13, 2, 12, 2.55, 2.74, 14.5, -0.01], ["Ru", 2.02, 2, 11, 2.55, 2.64, 13.6, 0.0], ["Ru", 2.76, 2, 12, 2.59, 2.73, 14.5, 0.02], ["Ru", "bulk", null, 12, 2.64, 2.67, 13.5, 0.0]]}, "r²SCAN_other_forms": [{"repeat_in_coincidence_cells": 1, "boundary_energy_J_m2": 2.149, "excess_volume_A3_per_A2": 0.31}, {"repeat_in_coincidence_cells": 1, "boundary_energy_J_m2": 2.151, "excess_volume_A3_per_A2": 0.32}], "r²SCAN_structure": {"about": "The relaxed bicrystal, in Cartesian Å. One boundary lies at z = 12.46, and the other at about 0.", "cell": [[4.684, 0.0, 0.0], [0.0, 14.176, 0.0], [0.0, 0.0, 24.92]], "atoms": ["Ru 3.77 4.83 0.05", "Ru 1.37 5.68 0.22", "Ru 4.05 7.32 0.88", "Ru 4.64 0.45 0.96", "Ru 2.30 1.70 1.10", "Ru 1.56 8.76 1.13", "Ru 0.03 2.90 1.50", "Ru 3.94 9.96 1.52", "Ru 1.64 11.26 1.90", "Ru 2.31 4.14 2.02", "Ru 3.95 12.50 2.36", "Ru 0.02 5.44 2.42", "Ru 1.63 13.82 2.76", "Ru 2.36 6.76 2.78", "Ru 0.06 8.05 3.22", "Ru 3.89 1.01 3.23", "Ru 2.39 9.34 3.55", "Ru 1.57 2.24 3.58", "Ru 0.05 10.61 3.99", "Ru 3.92 3.53 4.03", "Ru 2.38 11.91 4.35", "Ru 1.59 4.84 4.40", "Ru 0.04 13.21 4.80", "Ru 3.92 6.14 4.82", "Ru 2.36 0.31 5.20", "Ru 1.59 7.41 5.22", "Ru 0.03 1.62 5.61", "Ru 3.93 8.71 5.62", "Ru 1.60 9.98 6.04", "Ru 2.36 2.89 6.05", "Ru 0.02 4.20 6.42", "Ru 3.94 11.28 6.42", "Ru 1.59 12.55 6.84", "Ru 2.37 5.47 6.85", "Ru 3.93 13.85 7.24", "Ru 0.02 6.78 7.26", "Ru 1.58 0.95 7.64", "Ru 2.38 8.05 7.66", "Ru 3.94 2.25 8.06", "Ru 0.04 9.35 8.11", "Ru 1.58 3.56 8.43", "Ru 2.39 10.66 8.47", "Ru 3.91 4.84 8.88", "Ru 0.05 11.93 8.91", "Ru 1.54 6.08 9.23", "Ru 2.40 13.21 9.24", "Ru 0.01 0.33 9.68", "Ru 3.97 7.44 9.70", "Ru 2.36 1.65 10.04", "Ru 1.61 8.76 10.10", "Ru 4.65 2.95 10.44", "Ru 3.98 10.00 10.56", "Ru 1.60 11.30 10.94", "Ru 2.37 4.19 10.96", "Ru 3.91 12.51 11.33", "Ru 4.64 5.39 11.36", "Ru 2.30 6.63 11.51", "Ru 1.71 13.95 11.58", "Ru 3.71 1.41 12.24", "Ru 1.43 2.26 12.41", "Ru 0.91 9.34 12.51", "Ru 3.32 8.50 12.68", "Ru 0.63 6.86 13.34", "Ru 0.04 13.72 13.42", "Ru 2.39 12.48 13.56", "Ru 3.12 5.42 13.59", "Ru 4.66 11.28 13.96", "Ru 0.74 4.21 13.98", "Ru 3.04 2.91 14.36", "Ru 2.37 10.04 14.48", "Ru 0.73 1.67 14.82", "Ru 4.66 8.73 14.88", "Ru 3.05 0.35 15.22", "Ru 2.33 7.42 15.24", "Ru 4.62 6.12 15.68", "Ru 0.80 13.17 15.69", "Ru 2.29 4.84 16.01", "Ru 3.12 11.93 16.04", "Ru 4.63 3.57 16.45", "Ru 0.77 10.65 16.49", "Ru 2.31 2.27 16.81", "Ru 3.09 9.34 16.86", "Ru 4.64 0.97 17.26", "Ru 0.76 8.04 17.28", "Ru 2.33 13.87 17.66", "Ru 3.09 6.76 17.68", "Ru 4.65 12.56 18.07", "Ru 0.75 5.47 18.08", "Ru 3.08 4.20 18.50", "Ru 2.33 11.29 18.51", "Ru 4.67 9.97 18.88", "Ru 0.74 2.89 18.88", "Ru 3.09 1.62 19.30", "Ru 2.31 8.70 19.31", "Ru 0.75 0.33 19.70", "Ru 4.67 7.39 19.72", "Ru 3.10 13.23 20.10", "Ru 2.30 6.12 20.12", "Ru 0.75 11.93 20.52", "Ru 4.65 4.82 20.57", "Ru 3.11 10.61 20.89", "Ru 2.29 3.52 20.93", "Ru 0.77 9.33 21.34", "Ru 4.63 2.25 21.37", "Ru 3.14 8.09 21.69", "Ru 2.28 0.96 21.70", "Ru 4.67 13.84 22.14", "Ru 0.71 6.74 22.16", "Ru 2.32 12.53 22.50", "Ru 3.07 5.41 22.56", "Ru 0.03 11.23 22.90", "Ru 0.70 4.17 23.02", "Ru 3.08 2.88 23.40", "Ru 2.31 9.99 23.42", "Ru 0.78 1.67 23.79", "Ru 0.05 8.79 23.82", "Ru 2.38 7.54 23.97", "Ru 2.97 0.23 24.04", "Ru 0.97 12.77 24.70", "Ru 3.25 11.92 24.87"]}, "notes_on_the_results": {"doubts": ["In r²SCAN the cleaved cell is spin-polarised."]}, "run_times": ["search for the boundary's low forms, on the learned potential NEP89 (in LAMMPS) and the learned potential PET-MAD, 2 runs: 658 to 897 s each on 16 vCPUs (AMD EPYC).", "r²SCAN relaxation of the bulk, in our DFT code (2 atoms): 21 s on 16 vCPUs (AMD EPYC).", "r²SCAN relaxation of one form of the boundary, with single points of it and of the perfect crystal, in our DFT code, 3 runs (120 atoms): 869 to 1,382 s each on 16 vCPUs (AMD EPYC, Intel Xeon).", "r²SCAN relaxation of one form of the boundary, with single points of it and of the perfect crystal, in our DFT code (238 atoms): 907 s on 32 vCPUs (AMD EPYC).", "r²SCAN single points of the bicrystal and the perfect crystal, in our DFT code, 3 runs (120 atoms): 1,410 to 1,909 s each on 32 vCPUs (AMD EPYC, Intel Xeon).", "search for the weakest cut, on the learned potential PET-MAD (120 atoms): 164 s on 16 vCPUs (AMD EPYC).", "r²SCAN relaxation and single point of the cleaved cell, in our DFT code, 2 runs (120 atoms): 6,146 to 8,185 s each on 32 vCPUs (AMD EPYC, Intel Xeon).", "PBEsol relaxation of the bulk, in our DFT code (2 atoms): 17 s on 16 vCPUs (AMD EPYC).", "PBEsol single points of the bicrystal and the perfect crystal, in our DFT code, in which at least one calculation stopped for want of memory: 1,159 s on 16 vCPUs (AMD EPYC).", "PBEsol single points of the bicrystal and the perfect crystal, in our DFT code (120 atoms): 836 s on 32 vCPUs (AMD EPYC).", "PBEsol single point of the cleaved cell, in our DFT code (120 atoms): 453 s on 32 vCPUs (Intel Xeon).", "RPBE relaxation of the bulk, in our DFT code (2 atoms): 17 s on 16 vCPUs (AMD EPYC).", "RPBE single points of the bicrystal and the perfect crystal, in our DFT code, in which at least one calculation stopped for want of memory: 1,096 s on 16 vCPUs (AMD EPYC).", "RPBE single points of the bicrystal and the perfect crystal, in our DFT code (120 atoms): 1,189 s on 32 vCPUs (Intel Xeon).", "RPBE single point of the cleaved cell, in our DFT code (120 atoms): 427 s on 32 vCPUs (AMD EPYC)."]}